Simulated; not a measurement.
{"series": "Knocking Hf, kicked with any ligands of its own, off bare amorphous HfO₂, along the normal, after a modification (6 in the cell, or 5.0 per nm²)", "what_changes": "the modifier, and with it the site", "about": "These values are gathered from the members' own records, and the series may have further members that aren't given here. A pair of members is compared in the methods that have both. The methods disagree on it if two put it in opposite orders, each by more than any stated margin, and it's otherwise too close to tell if one is within that margin. Signs are counted likewise. A percentage is null where the mean size is within the margin. Agreement between methods doesn't show that they're right.", "quantities": [{"quantity": "the least kick that takes it off, in eV", "methods_and_checks": ["Molecular dynamics in r²SCAN in VASP, on few k-points, with each threshold found to within 3%. Where surfaces are compared, each has one site, chosen for its few bonds to the host, and beside a foreign atom if any is. It needn't be the easiest site. A group's atoms all get the same velocity, and the threshold for a recoil of just one of them could be quite different. A sample was searched again in other functionals. Three thresholds in r²SCAN were checked against electron-beam damage. A threshold's largest part is the energy to free an atom, which was checked by 24 elements' cohesive energies, without zero-point or spin–orbit terms. In r²SCAN those are a mean of 0.36 eV (6%) off, and the differences between elements 0.51 eV (25%), of which 94% have the right sign. The three thresholds meet the marks that were set beforehand, and those differences miss theirs, of 20%. Neither check has a surface of this sort, so it's unchecked."], "members": [{"member": "O replaced by 2 Br: HfBr₃ from atom 63, with 2 bonds to Br", "note": "The search was stopped unfinished, for want of computing time. A kick of 0.9356 eV took the Hf off, as HfBr₄. The threshold may be lower. Its own record lists doubts."}, {"member": "O replaced by 2 Cl: HfCl₃ from atom 79, with 3 bonds to Cl and O", "note": "HfCl₄ leaves. Its own record lists doubts.", "r²SCAN": 2.36}, {"member": "O replaced by 2 F: HfF from atom 78, with 5 bonds to F", "note": "HfF₅ leaves. Its own record lists doubts.", "r²SCAN": 14.4}, {"member": "added HBr: HfBr from atom 63, with 5 bonds to Br and O", "note": "HfBr(OH)₃ leaves. It probably has to squeeze past another atom. Its own record lists doubts.", "r²SCAN": 16.3}, {"member": "added HCl: HfCl from atom 63, with 5 bonds to Cl and O", "note": "HfCl₃(OH) leaves. Its own record lists doubts.", "r²SCAN": 9.66}, {"member": "added HF: HfF from atom 84, with 6 bonds to F and O", "note": "HfF₃(OH) leaves. Its own record lists doubts.", "r²SCAN": 11.7}]}, {"quantity": "the frozen removal energy, in eV", "methods_and_checks": ["In VASP, on few k-points. The energy to take the kicked atoms far away with every atom frozen, theirs and the slab's, as single points on the r²SCAN structure. The slab and the free atoms are each neutral, and each the lowest that a few starting spins led to. The other methods start from r²SCAN's electronic states, and only rVV10 has long-range dispersion. Nothing relaxes, so it's more than a desorption energy. It can't be measured."], "members": [{"member": "O replaced by 2 Br: HfBr₃ from atom 63, with 2 bonds to Br", "note": "Its own record lists doubts.", "r²SCAN": 4.91, "r²SCAN+rVV10": 5.29, "PBEsol": 4.88, "RPBE": 4.0, "HSE06": 4.82}, {"member": "O replaced by 2 Cl: HfCl₃ from atom 79, with 3 bonds to Cl and O", "note": "Its own record lists doubts.", "r²SCAN": 6.78, "r²SCAN+rVV10": 7.25, "PBEsol": 6.65, "RPBE": 5.38, "HSE06": 6.68}, {"member": "O replaced by 2 F: HfF from atom 78, with 5 bonds to F", "note": "Its own record lists doubts.", "r²SCAN": 22.02, "r²SCAN+rVV10": 22.29, "PBEsol": 21.15, "RPBE": 19.26, "HSE06": 22.74}, {"member": "added HBr: HfBr from atom 63, with 5 bonds to Br and O", "note": "Its own record lists doubts.", "r²SCAN": 18.84, "r²SCAN+rVV10": 19.23, "PBEsol": 18.68, "RPBE": 16.49, "HSE06": 18.95}, {"member": "added HCl: HfCl from atom 63, with 5 bonds to Cl and O", "note": "Its own record lists doubts.", "r²SCAN": 18.09, "r²SCAN+rVV10": 18.43, "PBEsol": 17.96, "RPBE": 16.04, "HSE06": 18.07}, {"member": "added HF: HfF from atom 84, with 6 bonds to F and O", "note": "Its own record lists doubts.", "r²SCAN": 20.52, "r²SCAN+rVV10": 20.89, "PBEsol": 20.12, "RPBE": 17.82, "HSE06": 20.48}], "agreement": {"margin": 0.1, "all methods": {"on_each_member's_sign": {"agree": 6, "disagree": 0}, "on_each_pair's_order": {"agree": 15, "disagree": 0}}, "r²SCAN+rVV10 against r²SCAN": {"on_each_member's_sign": {"agree": 6, "disagree": 0}, "on_each_pair's_order": {"agree": 15, "disagree": 0}, "mean_difference": 0.37, "mean_absolute_difference_as_percent_of_the_mean_size": 2.4, "mean_absolute_difference_in_changes_between_members_as_percent_of_their_mean_size": 0.9}, "PBEsol against r²SCAN": {"on_each_member's_sign": {"agree": 6, "disagree": 0}, "on_each_pair's_order": {"agree": 15, "disagree": 0}, "mean_difference": -0.287, "mean_absolute_difference_as_percent_of_the_mean_size": 1.9, "mean_absolute_difference_in_changes_between_members_as_percent_of_their_mean_size": 4.0}, "RPBE against r²SCAN": {"on_each_member's_sign": {"agree": 6, "disagree": 0}, "on_each_pair's_order": {"agree": 15, "disagree": 0}, "mean_difference": -2.03, "mean_absolute_difference_as_percent_of_the_mean_size": 13.4, "mean_absolute_difference_in_changes_between_members_as_percent_of_their_mean_size": 10.5}, "HSE06 against r²SCAN": {"on_each_member's_sign": {"agree": 6, "disagree": 0}, "on_each_pair's_order": {"agree": 15, "disagree": 0}, "mean_difference": 0.0967, "mean_absolute_difference_as_percent_of_the_mean_size": 1.2, "mean_absolute_difference_in_changes_between_members_as_percent_of_their_mean_size": 3.7}}}]}